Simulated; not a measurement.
{"formula": "BaNiRh2", "space_group": "R-3m", "property": "altermagnetism and spin splitting", "method": {"name": "r²SCAN", "program": "dft", "known_error": "Its classing of a given order agreed with a second analysis for all 137 antiferromagnets in our tests, so it is as sure as the calculated order and structure."}, "notes": ["The remaining notes are on the crystal's structure and ground state.", "r²SCAN can give a metal moments that are too large, or that the real one lacks, and can choose the wrong order."], "caution": "The crystal's structure or ground state is in some doubt; see the notes after the results.", "structure": {"cell": {"a": 4.328, "c": 16.57}, "sites": [["Ba", "3a", 0, 0, 0], ["Ni", "3b", 0, 0, 0.5], ["Rh", "6c", 0, 0, 0.1808]], "relaxed_in": "r²SCAN", "starting_structure": "a calculated one from the Alexandria database"}, "values": {"is_altermagnet": false, "largest_spin_moment_within_a_sphere_μB": 0.67}, "ground_state": {"method": "r²SCAN", "program": "dft", "energy_above_hull_meV_per_atom": 58, "magnetic_order": "antiferromagnetic", "kind_of_order_is_decided_in_this_method": false}, "notes_on_the_results": {"notes": ["In the calculated order, spins are parallel out to 5.02 Å, and opposed in all of the Ni–Rh pairs at 5.29 Å and in all of the Rh–Rh pairs at 5.64 Å. The real crystal's pattern can be another.", "It isn't an altermagnet, since a translation takes one spin's atoms to the other's, which makes the two spins' bands the same at every k-point. None of the orders that were searched is one.", "The remaining notes are on the crystal's structure and ground state.", "The magnetic order is undecided, since the lowest states are too close to rank with confidence."]}}